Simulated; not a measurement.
{"formula": "Gd2Si2O7", "space_group": "P4_12_12", "property": "phonon spectrum", "method": {"name": "harmonic phonons by finite displacements in r²SCAN", "program": "The DFT code for the forces and phonopy 4.13 for the interpolation, with our own scripts for the force constants and sums", "known_error": "In our tests of r²SCAN on magnetic insulators, mostly with a U, the highest optical frequency at Γ, without any longitudinal shift, was typically 1% from the measured one and at worst 35% (17 crystals), and the entropy, which lacks the spins' part, up to 22% too low (4)."}, "notes": ["The force constants are from frozen waves at 6 distinct wavevectors, on a superlattice that is at least 13 Å across.", "The LO–TO splitting is from Born charges and ε∞ found by perturbation theory with PBEsol, on the crystal as relaxed in PBEsol, so the longitudinal modes and the highest frequency are less sure than the rest.", "The optical frequencies at Γ are without the shift of the longitudinal modes.", "The sums over the modes are given whether or not the crystal survives to each temperature, and leave out anharmonicity, thermal expansion and the spins' part.", "An instability between the calculated wavevectors could be missed, as could a weak one to a uniform strain.", "The Debye temperature is that of a Debye spectrum with the same mean frequency, and can lie far from the usual one, which rests on the sound waves.", "The dispersion's lines are in the reciprocal axes of the conventional cell, and run from Γ up to the wave that doubles the primitive cell. A point with * is interpolated, which is least sure for the lowest branches, and can make a real mode imaginary. At ζ = 0 the longitudinal modes have their shift for that direction. Only the lowest and the highest modes are listed, and … stands for the rest.", "The remaining notes are on the crystal's structure and ground state.", "The gap in r²SCAN is typically 20 to 30% too narrow, by our tests.", "r²SCAN can choose the wrong magnetic order, or give one to a crystal that really has none."], "caution": "The crystal's structure or ground state is in some doubt; see the notes after the results.", "structure": {"cell": {"a": 6.729, "c": 12.237}, "sites": [["Gd", "8b", 0.1208, 0.3471, 0.1169], ["Si", "8b", 0.0966, 0.1561, 0.6252], ["O", "4a", 0.8152, 0.8152, 0], ["O", "8b", 0.0211, 0.0661, 0.8784], ["O", "8b", 0.0497, 0.6653, 0.1731], ["O", "8b", 0.1385, 0.2957, 0.3007]], "relaxed_in": "r²SCAN", "starting_structure": "a calculated one from the Open Quantum Materials Database"}, "values": {"has_imaginary_modes": false, "highest_frequency_cm-1": 1058, "optical_frequencies_at_gamma_cm-1": [54, 55, 72, 72, 80, 80, 94, 98, 102, 102, 111, 111, 124, 127, 127, 134, 134, 137, 154, 154, 167, 172, 172, 173, 176, 180, 185, 185, 185, 189, 189, 190, 194, 202, 223, 223, 225, 226, 226, 226, 226, 244, 255, 255, 257, 257, 260, 266, 266, 279, 280, 287, 287, 295, 298, 299, 299, 310, 310, 320, 326, 338, 344, 344, 345, 397, 397, 398, 405, 417, 420, 421, 433, 435, 435, 458, 458, 469, 472, 474, 474, 496, 502, 502, 504, 508, 520, 520, 524, 538, 538, 539, 543, 547, 555, 571, 571, 676, 676, 686, 703, 807, 815, 815, 815, 825, 837, 841, 841, 861, 876, 878, 878, 917, 922, 922, 924, 956, 956, 963, 973, 975, 980, 989, 989, 991, 996, 1025, 1025], "highest_longitudinal_frequency_at_gamma_cm-1": 1058, "frequencies_at_zone_boundary_cm-1": {"Z": [34, 34, 34, 34, 78, 78, 80, 80, 88, 88, 99, 99, 100, 100, 117, 117, 120, 120, 131, 131, 147, 147, 155, 155, 177, 177, 181, 181, 182, 182, 186, 186, 190, 190, 196, 196, 223, 223, 225, 225, 228, 228, 230, 230, 245, 245, 257, 257, 262, 262, 265, 265, 283, 283, 286, 286, 290, 290, 303, 303, 314, 314, 318, 318, 342, 342, 345, 345, 402, 402, 402, 402, 421, 421, 432, 432, 442, 442, 446, 446, 474, 474, 483, 483, 498, 498, 505, 505, 523, 523, 530, 530, 532, 532, 540, 540, 560, 560, 579, 579, 678, 678, 692, 692, 811, 811, 815, 815, 836, 836, 848, 848, 866, 866, 888, 888, 920, 920, 924, 924, 957, 957, 965, 965, 983, 983, 990, 990, 1005, 1005, 1045, 1045], "X": [60, 60, 67, 67, 83, 83, 86, 86, 105, 105, 110, 110, 118, 118, 124, 124, 138, 138, 143, 143, 151, 151, 157, 157, 166, 166, 177, 177, 178, 178, 183, 183, 189, 189, 199, 199, 202, 202, 225, 225, 233, 233, 244, 244, 245, 245, 257, 257, 265, 265, 273, 273, 284, 284, 292, 292, 294, 294, 299, 299, 318, 318, 330, 330, 345, 345, 351, 351, 397, 397, 412, 412, 419, 419, 431, 431, 437, 437, 446, 446, 467, 467, 471, 471, 481, 481, 500, 500, 511, 511, 520, 520, 530, 530, 540, 540, 563, 563, 584, 584, 675, 675, 700, 700, 818, 818, 826, 826, 834, 834, 861, 861, 866, 866, 891, 891, 920, 920, 926, 926, 953, 953, 968, 968, 974, 974, 993, 993, 1003, 1003, 1052, 1052], "R": [66, 66, 80, 80, 86, 86, 88, 88, 95, 95, 102, 102, 117, 117, 127, 127, 137, 137, 147, 147, 147, 147, 155, 155, 166, 166, 176, 176, 179, 179, 186, 186, 188, 188, 200, 200, 202, 202, 226, 226, 231, 231, 243, 243, 247, 247, 256, 256, 263, 263, 270, 270, 285, 285, 295, 295, 295, 295, 301, 301, 322, 322, 327, 327, 345, 345, 350, 350, 402, 402, 403, 403, 421, 421, 422, 422, 439, 439, 458, 458, 462, 462, 471, 471, 491, 491, 498, 498, 508, 508, 520, 520, 533, 533, 534, 534, 572, 572, 574, 574, 685, 685, 691, 691, 818, 818, 824, 824, 836, 836, 856, 856, 879, 879, 883, 883, 924, 924, 924, 924, 958, 958, 958, 958, 982, 982, 991, 991, 997, 997, 1055, 1055], "M": [70, 70, 77, 77, 101, 101, 105, 105, 110, 110, 112, 112, 122, 122, 145, 145, 148, 148, 158, 158, 162, 162, 163, 163, 165, 165, 176, 176, 181, 181, 182, 182, 185, 185, 200, 200, 206, 206, 214, 214, 236, 236, 245, 245, 254, 254, 260, 260, 261, 261, 279, 279, 285, 285, 287, 287, 289, 289, 294, 294, 322, 322, 340, 340, 352, 352, 355, 355, 394, 394, 417, 417, 425, 425, 427, 427, 440, 440, 444, 444, 449, 449, 470, 470, 471, 471, 492, 492, 506, 506, 516, 516, 535, 535, 540, 540, 564, 564, 587, 587, 675, 675, 701, 701, 827, 827, 828, 828, 838, 838, 863, 863, 867, 867, 884, 884, 923, 923, 927, 927, 954, 954, 978, 978, 987, 987, 995, 995, 996, 996, 1036, 1036], "A": [86, 86, 86, 86, 92, 92, 92, 92, 114, 114, 114, 114, 125, 125, 125, 125, 154, 154, 154, 154, 160, 160, 160, 160, 176, 176, 176, 176, 186, 186, 186, 186, 189, 189, 189, 189, 209, 209, 209, 209, 242, 242, 242, 242, 255, 255, 255, 255, 269, 269, 269, 269, 285, 285, 285, 285, 298, 298, 298, 298, 328, 328, 328, 328, 354, 354, 354, 354, 404, 404, 404, 404, 421, 421, 421, 421, 444, 444, 444, 444, 464, 464, 464, 464, 484, 484, 484, 484, 513, 513, 513, 513, 535, 535, 535, 535, 574, 574, 574, 574, 689, 689, 689, 689, 828, 828, 828, 828, 845, 845, 845, 845, 880, 880, 880, 880, 925, 925, 925, 925, 961, 961, 961, 961, 990, 990, 990, 990, 1022, 1022, 1022, 1022]}, "dispersion_cm-1": {"(ζ, 0, 0)": {"ζ = 0": [0, 0, 0, 54, 55, 72, 72, 80, 80, 94, 98, 102, 102, 111, 111, 124, 127, 127, 134, "…", 991, 996, 1023, 1025, 1058], "ζ = 1/4*": [31, 40, 68, 69, 75, 77, 79, 93, 95, 100, 104, 106, 107, 112, 112, 122, "…", 994, 997, 1016, 1036, 1058], "ζ = 1/2": [60, 60, 67, 67, 83, 83, 85, 85, 105, 105, 110, 110, 118, 118, 124, 124, 138, 138, 143, 143, 151, 151, 157, 157, 166, 166, 177, 177, 178, 178, "…", 968, 968, 974, 974, 993, 993, 1003, 1003, 1052, 1052]}, "(ζ, ζ, 0)": {"ζ = 0": [0, 0, 0, 54, 55, 72, 72, 80, 80, 94, 98, 102, 102, 111, 111, 124, 127, 127, 134, "…", 991, 996, 1023, 1025, 1058], "ζ = 1/4*": [43, 60, 75, 76, 84, 89, 97, 97, 106, 106, 107, 108, 111, 113, 121, "…", 994, 999, 1015, 1036, 1050], "ζ = 1/2": [70, 70, 77, 77, 101, 101, 105, 105, 110, 110, 112, 112, 122, 122, 145, 145, 148, 148, 158, 158, 162, 162, 163, 163, 165, 165, 176, 176, 181, 181, "…", 978, 978, 987, 987, 995, 995, 996, 996, 1036, 1036]}, "(0, 0, ζ)": {"ζ = 0": [0, 0, 0, 54, 55, 72, 72, 80, 80, 94, 98, 102, 102, 111, 111, 124, 127, 127, 134, 137, 141, "…", 988, 989, 989, 996, 1025, 1025, 1047], "ζ = 1/4*": [17, 18, 48, 48, 48, 76, 77, 79, 82, 96, 96, 96, 105, 109, 114, "…", 990, 998, 1014, 1037, 1047], "ζ = 1/2": [34, 34, 34, 34, 78, 78, 81, 81, 88, 88, 99, 99, 100, 100, 117, 117, 120, 120, 131, 131, 147, 147, 155, 155, 177, 177, 181, 181, 182, 182, "…", 965, 965, 983, 983, 990, 990, 1005, 1005, 1045, 1045]}}, "density_of_states": {"bin_width_cm-1": 100, "percent_of_modes": [7, 20, 17, 8, 13, 10, 3, 0, 9, 10, 2]}, "mean_frequency_cm-1": 437, "mean_frequency_by_element_cm-1": {"Gd": 142, "Si": 580, "O": 481}, "debye_temperature_of_the_mean_frequency_K": 839, "widest_gap_cm-1": 104, "branch_groups": [{"branches": 68, "range_cm-1": [0, 356], "kinetic_energy_percent": {"O": 55, "Gd": 35, "Si": 10}}, {"branches": 32, "range_cm-1": [394, 588], "kinetic_energy_percent": {"O": 78, "Si": 21}}, {"branches": 4, "range_cm-1": [675, 703], "kinetic_energy_percent": {"O": 52, "Si": 48}}, {"branches": 12, "range_cm-1": [807, 895], "kinetic_energy_percent": {"O": 70, "Si": 30}}, {"branches": 4, "range_cm-1": [917, 929], "kinetic_energy_percent": {"O": 75, "Si": 25}}, {"branches": 12, "range_cm-1": [951, 1058], "kinetic_energy_percent": {"O": 68, "Si": 32}}], "zero_point_energy_meV_per_atom": 81.3, "vibrational_free_energy_meV_per_atom": {"50 K": 81, "100 K": 80, "200 K": 71, "298 K": 57, "600 K": -22, "1000 K": -180}, "vibrational_entropy_J_per_K_mol_atoms": {"50 K": 1.1, "100 K": 4.4, "200 K": 11.5, "298 K": 17.7, "600 K": 31.6, "1000 K": 43.4}, "isochoric_heat_capacity_J_per_K_mol_atoms": {"50 K": 2.6, "100 K": 7.2, "200 K": 13.5, "298 K": 17.3, "600 K": 22.2, "1000 K": 23.8}, "isochoric_specific_heat_at_298_K_J_per_g_K": 0.394, "mean_on_site_force_constant_N_per_m": {"Gd": 245, "Si": 696, "O": 290}, "rms_displacement_along_one_axis_at_298_K_Å": {"Gd": 0.066, "Si": 0.063, "O": 0.084}, "rms_displacement_along_one_axis_at_0_K_Å": {"Gd": 0.031, "Si": 0.04, "O": 0.056}, "rms_displacement_by_axis_at_298_K_Å": {"Gd": {"c": 0.067, "perpendicular to c": 0.065}, "Si": {"c": 0.066, "perpendicular to c": 0.062}, "O": {"c": 0.086, "perpendicular to c": 0.084}}}, "ground_state": {"method": "r²SCAN", "program": "dft", "energy_above_hull_meV_per_atom": 12, "magnetic_order": "antiferromagnetic", "kind_of_order_is_decided_in_this_method": false}, "notes_on_the_results": {"notes": ["The zone's boundary is listed only where a wave doubles the cell. The softest mode there has 68% of its kinetic energy on Gd and 22% on O, and moves the atoms mostly perpendicular to c.", "The forces are those of its calculated antiferromagnetic order at 0 K.", "The remaining notes are on the crystal's structure and ground state.", "The crystal lies 12 meV per atom above another structure of this formula, a measured one (COD 8103805) in space group P-1.", "The magnetic order is undecided, since the lowest states are too close to rank with confidence."]}, "run_times": {"this_property": ["r²SCAN single point, 153 runs (spin-polarised): from 29 s (44 atoms, 32 k-points) to 2.4 min (88 atoms, 16 k-points) on 16 vCPUs, summing to 4.1 h.", "PBEsol single point (44 atoms, 16 k-points, spin-polarised): 33 s on 4 vCPUs (AMD EPYC).", "PBEsol single point (44 atoms, 64 k-points, spin-polarised): 32 s on 16 vCPUs (AMD EPYC).", "PBEsol relaxation (44 atoms, 16 k-points, spin-polarised, 7 steps): 29 s on 16 vCPUs (AMD EPYC).", "PBEsol single point with band energies, 2 runs (44 atoms, 64 k-points, spin-polarised): 64 s (bands at 27 k-points) and 67 s (bands at 41 k-points) on 16 vCPUs (AMD EPYC).", "PBEsol DFPT permittivity and Born charges with their ground state (44 atoms, 16 k-points, further k-points of its own for the field's response, spin-polarised): 50 s on 16 vCPUs (AMD EPYC).", "phonopy, phonon spectrum and thermal properties from given force constants (44 atoms): 6 s on 4 vCPUs (AMD EPYC).", "phonopy, phonon density of states from given force constants (44 atoms): 2 s on 4 vCPUs (AMD EPYC).", "phonopy, phonon dispersion from given force constants (44 atoms): 3 s on 4 vCPUs (AMD EPYC).", "Together these used 67 vCPU-hours."]}}